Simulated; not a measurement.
{"formula": "TaS2", "space_group": "R-3m", "property": "plasma frequency and Fermi velocity", "method": {"name": "r²SCAN+rVV10", "program": "The DFT code and BoltzTraP2 26.3.1", "known_error": "In our tests on 28 metals, its plasma frequencies missed the measured ones by 13% in the median and were mostly too high, most of all in the magnets Fe and FeSn, at 1.7 and 2.6 times the measured."}, "notes": ["BoltzTraP2 interpolated the bands from 396 irreducible k-points. The sums over the Fermi surface are at 300 K, without spin–orbit coupling. The plasma frequency is Drude's, unscreened. All electrons are taken to have one mean free path λ, which isn't calculated. Correlations that make electrons heavier are left out."], "values": {"plasma_frequency_eV": 4.74, "rms_fermi_velocity_1e5_m_per_s": 6.18, "resistivity_times_mean_free_path_1e-16_ohm_m2": 14.0, "lowest_plasma_frequency_eV": 1.44, "highest_plasma_frequency_eV": 5.72, "resistivity_times_mean_free_path_along_best_axis_1e-16_ohm_m2": 9.66, "resistivity_times_mean_free_path_along_worst_axis_1e-16_ohm_m2": 138}, "measured": ["Measured on TaS2 (P63/mmc): plasma energy 2.98 eV (single crystal, in the basal plane, in-plane reflectivity).", "Measured on TaS2 (P63/mmc): plasma energy 2.98 eV (roughly, in the basal plane, from the integrated optical conductivity, on a single crystal)."], "structure": {"cell": {"a": 3.364, "c": 18.243}, "sites": [["Ta", "3a", 0, 0, 0], ["S", "6c", 0, 0, 0.25]], "relaxed_in": "r²SCAN+rVV10", "starting_structure": "a calculated one from the Materials Project"}, "ground_state": {"method": "r²SCAN+rVV10", "program": "dft", "energy_above_hull_meV_per_atom": 28, "magnetic_order": "none"}, "notes_on_the_results": {"notes": ["The plasma frequency is 5.72 eV in the ab plane and 1.44 along c, with a root mean square of 4.74.", "The resistivity times λ is 9.66 × 10⁻¹⁶ Ω m² in the ab plane and 138 along c, with a harmonic mean of 14.0.", "The remaining notes are on the crystal's structure and ground state.", "The crystal lies 28 meV per atom above another structure of this formula, a measured one (COD 9007815) in space group P6_3/mmc."]}, "run_times": {"this_property": ["r²SCAN+rVV10 single point with band energies, 3 runs (3 atoms, 864 k-points): from 6 s (bands at 320 k-points) to 12 s (bands at 396 k-points) on 4 vCPUs, summing to 28 s.", "BoltzTraP2, band interpolation and Boltzmann transport, 2 runs (3 atoms, 3 bands): 4 s (396 irreducible k-points) and 5 s (144 irreducible k-points) on 4 vCPUs (AMD EPYC).", "Together these used 2.5 vCPU-minutes."]}}